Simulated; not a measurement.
{"formula": "Ti3RhC2", "space_group": "P6_3/mmc", "property": "optical response and colour of a metal", "method": {"name": "r²SCAN", "program": "dft", "known_error": "In our tests on 21 metals, its reflectance near 633 nm missed the measured one by 4 percentage points in the median, but by 19 to 28 in copper, TiN and AuAl₂, and in an earlier test by 38 in VN."}, "notes": ["The spectrum is that of independent particles, without local fields or spin–orbit coupling. The free electrons' damping isn't calculated, but taken as 0.1 eV. The transitions between bands are smeared by 0.1 eV, and their lifetimes, which would smooth peaks and dips, are left out.", "A reflectance is a flat surface's at normal incidence, and the colour is that of its mirror reflection in daylight. They and ε are means over polarisations. The film is free-standing and has that mean ε, and the sunlight is AM1.5G. The sphere is far smaller than the wavelength, and a value for a range is a mean over photon energy. The dip is the lowest clear local minimum from 390 to 750 nm, and its place is only rough.", "The lowest plasmon is taken as the first energy at which ε₁ rises through zero with an ε₂ under 2, or under 5 if that zero is sharp. The strongest peak of energy loss can lie far higher. Over 8 eV ε₁ often grazes zero, so the plasmon can be many eV wide, and another zero could have counted. Its energy hasn't been tested against measurement."], "values": {"unscreened_plasma_energy_of_free_electrons_eV": 3.8, "least_unscreened_plasma_energy_over_polarisations_eV": 2.54, "polarisation_of_plasmon_and_onset": "across c", "lowest_plasmon_eV": 11.66, "interband_onset_eV": null, "reflectance_percent": {"450 nm": 49, "550 nm": 52, "633 nm": 58, "650 nm": 59}, "permittivity_at_633_nm": {"ε1": -1.2, "ε2": 24}, "dip_in_reflectance": {"wavelength_nm": 480, "reflectance_percent": 46}, "interband_ε2": {"0.5 eV": 56, "0.75 eV": 48, "1 eV": 29, "1.25 eV": 22, "1.5 eV": 25, "2 eV": 23, "3 eV": 18, "5 eV": 11}, "plasmonic_quality_−ε1/ε2_at_633_nm": 0.05, "colour_CIELAB": {"L*": 77, "a*": 5, "b*": 4, "C*": 6}, "sunlight_absorbed_by_an_opaque_piece_percent": 43, "daylight_through_a_10_nm_film_percent": 24, "width_of_hyperbolic_range_eV": 0.0, "absorption_of_a_small_sphere_in_water_um2_per_um3": {"400 to 700 nm": 13, "700 to 1350 nm": 4.7}, "mean_interband_ε2_from_800_to_2500_nm": 34}, "structure": {"cell": {"a": 3.041, "c": 17.756}, "sites": [["Ti", "2a", 0, 0, 0], ["Ti", "4f", "1/3", "2/3", 0.1362], ["Rh", "2b", 0, 0, 0.25], ["C", "4f", "1/3", "2/3", 0.5728]], "relaxed_in": "r²SCAN", "starting_structure": "a calculated one, made by putting other elements into a structure from the Materials Project or the Crystallography Open Database and relaxing it with the learned potential PET-OMat"}, "ground_state": {"method": "r²SCAN", "program": "dft", "energy_above_hull_meV_per_atom": 50, "magnetic_order": "none"}, "notes_on_the_results": {"notes": ["The free electrons' plasma energy is 3.80 eV (4.3 across c and 2.5 along c). The plasmon is given for light polarised across c, where the crystal conducts best. That polarisation's ε₁ first rises through zero at 1.33 eV, but with an ε₂ of 19 that is too damped to count as a plasmon. The lowest zero that is sharp, or has little loss, is the plasmon at 11.66 eV.", "Up to 8 eV, the mean ε₂ of the transitions between bands has local peaks of 33 at 1.7 eV and 19 at 2.9 eV. For light polarised across c, the ε₂ of the transitions between bands is already over 1 at 0.3 eV, the lowest energy that is looked at, so no onset is given. A clear window, in which it stays under 1 just above the plasmon, is looked for only where the plasmon lies under 5 eV.", "At 633 nm, by axis, ε is −3.0 + 25i across c and 2.4 + 23i along c. Depending on the polarisation, it reflects 59% across c and 55% along c, a contrast of 5 points by the unrounded values.", "The absorption of a small sphere of it in water has no strong, clear peak between 0.5 and 5 eV, but rises to 47 μm² per μm³ by 5 eV. The sphere's plasmon needs ε₁ near −3.5 and a small ε₂.", "From 0.37 eV to 1.33 eV, ε₁ is negative for one polarisation and positive for another, and that is the widest of several such stretches. But to count as hyperbolic it has to be larger in size than ε₂ in both, and no such range is 0.05 eV wide. Within that stretch it comes nearest at 1.05 eV, where ε is −10 + 29i across c and 10 + 27i along c."]}, "run_times": {"this_property": ["r²SCAN single point with independent-particle optics (12 atoms, 588 k-points, 149 bands, k·p interpolation between the k-points): 92 s on 4 vCPUs (AMD EPYC)."]}}